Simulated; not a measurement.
{"title": "On bare MnO(100), AlCl₃ converts the oxide: one Mn atom leaves with Cl ligands, and the rest of the reagent stays", "sort": "conversion", "process": "A model of a step in thermal atomic layer etching. Materials and reagents are varied systematically, so this pair needn't be a known or workable etch.", "surface": "bare MnO(100). The reacting atom is one of the top Mn atoms, chosen for its low coordination. It starts with 5 O as neighbours.", "notation": "Each energy is that of its equation's right side less the left, so it's negative where energy is released. What isn't in square brackets is a gas.", "series": [{"series": "On oxides, AlCl₃ converts the oxide: a metal atom leaves with Cl ligands, and the rest of the reagent stays", "what_changes": "the surface", "here": "bare MnO(100)"}, {"series": "On the (100) face of a rock-salt oxide, AlCl₃ converts the oxide: a metal atom leaves with Cl ligands, and the rest of the reagent stays", "what_changes": "the compound", "here": "MnO"}, {"series": "On bare MnO(100), a reagent converts the oxide: one Mn atom leaves with Cl ligands, and the rest of the reagent stays", "what_changes": "the reagent", "here": "AlCl₃"}, {"series": "On bare MnO(100), MCl₃ converts the oxide: one Mn atom leaves with Cl ligands, and the rest of the reagent stays", "what_changes": "the central atom M", "here": "Al"}], "method": {"slab": "The slab was cut from the crystal, at r²SCAN+rVV10's lattice, as a stoichiometric and nonpolar one whose ending the learned potential PET-MAD chose. Both its sides were relaxed in r²SCAN+rVV10 before its lowest atoms were held. Its ions start in high spin, in an antiferromagnetic order. The searches for lower electronic states keep that order, and no Hubbard U is used. For this record DFT relaxed all but the 28 held atoms of the slab's 112 (Mn₅₆O₅₆), in a periodic cell of 11.26 by 12.70 Å at 109° (1.35 nm²) that is 27.5 Å high.", "dft": "Plane-wave PAW DFT in our DFT code, with a cutoff of 570 eV (around which the plane waves fade out), a 2×2 mesh of k-points shifted from Γ by 0.5 and 0.5 of a step, Gaussian smearing of 0.02 eV and a dipole correction. Each gas is one molecule in a box, at the same cutoff. Structures were converged on r²SCAN+rVV10's own forces, to 0.03 eV/Å unless a doubt says otherwise, by our optimiser, in which a learned potential only chooses the next point. Each energy is then a single point with a search for lower electronic states, magnetic ones included. The values in HSE06-D3(BJ), rev-vdW-DF2, RPBE and ωB97M-V are such single points on r²SCAN+rVV10's structures, and not those methods' own minima or saddles. RPBE has no dispersion term, so can put a state that dispersion binds, as it does a large adsorbed molecule, far too high.", "search": "Each changed surface was searched with the potential PET-MAD-S 1.6, learned from r²SCAN without spin, with D3(BJ) added, in 432 relaxations from random starts, short hot dynamics, ligands placed anew and hops of anions. That potential was shown Mg in place of Mn. The lowest forms were then annealed and ranked again by a second learned potential, for further starts. Only forms in which every ligand is whole and bonded to some metal atom or the new centre, and no other metal atom has moved by over 1.6 Å, were counted. Those counts include a deeper search, from new starts and with more moves of anions, for the surface with 1 Al in place of its Mn atom, and 1 Cl adsorbed. Molecules' shapes and spins were searched with the learned potential OrbMol-v2. DFT relaxed the lowest one or few of each, and its own lowest is given. A lower form may exist."}, "known_errors": ["This sort of step hasn't been checked against measurements on surfaces.", "A search with twice the effort and another seed led DFT to a form of one of the changed surfaces over 0.1 eV lower in 11 of 46 repeated cases (by up to 1.33 eV). Those repeats were made without any deeper search. On halides, slabs with 1.5 to 2.1 times the atoms changed 12 cases' energies by 0.076 eV on average (2.1% of their mean size), and by at most 0.22. VASP, on the same structures and where it found the same total moments, changed 26 cases' energies by 0.035 eV on average (1.3% of their mean size), and by at most 0.18. A finer k-mesh changed 24 cases' energies by 0.007 eV on average (0.2% of their mean size), and by at most 0.08.", "With two or more ligands on the atom, one search alone can miss a far lower form. ", "Molecules and crystals passed our check of the changes between like cases, against measured or tabulated enthalpies, which include the vibrations that these energies lack. r²SCAN+rVV10's mean errors, with their shares of the enthalpies' mean size, were 0.17 eV (5%) for 19 sublimations of halides, 0.10 eV (9%) for 13 gaseous dimers and adducts, 0.31 eV (33%) for 9 gas reactions that each exchange two to four F for Cl (half of it from InF₃ alone) and 0.33 eV (35%) for 4 reactions that form gaseous acetylacetonates. In the first two groups its values mostly lie above the enthalpies. On r²SCAN+rVV10's structures the four shares were 4, 8, 50 and 52% in HSE06-D3(BJ); 11, 10, 39 and 46% in rev-vdW-DF2; 43, 42, 41 and 53% in RPBE; 4, 5, 35 and 24% in ωB97M-V.", "Energies are electronic ones, extrapolated to no smearing, with no zero-point, thermal or entropy terms and no spin–orbit coupling. They hold for this slab and coverage, and the slab's size wasn't varied for this case.", "These are differences between minima. No barrier was calculated, nor any decomposition of the ligands, and each gas is the one written molecule, though some would condense or form larger ones.", "A conversion counts from the free reagent and the bare surface, so it includes the binding of all that stays. The merely adsorbed reagent may lie far lower, so a negative value doesn't show that the oxide is etched."], "values": [{"quantity": "energy of the conversion", "definition": "[the starting surface] + AlCl₃ → [the surface with 1 Al in place of its Mn atom, and 1 Cl adsorbed] + MnCl₂", "eV": {"r²SCAN+rVV10": -1.1, "HSE06-D3(BJ)": -1.24, "rev-vdW-DF2": -1.13, "RPBE": -1.09, "ωB97M-V": -1.11}, "agreement": "The 4 methods with dispersion agree on the sign, and span 0.14 eV, or 13% of r²SCAN+rVV10's value. RPBE, without dispersion, has the same sign as r²SCAN+rVV10."}], "notes": ["HSE06-D3(BJ)'s values are less sure, since the program warned of the starting surface and the surface with 1 Al in place of its Mn atom, and 1 Cl adsorbed (dispersion reference change).", "D3's coefficients for Mn switch near these structures, by a step of about 0.30 eV for each such atom, so HSE06-D3(BJ)'s values, and any that build on them, are less sure."], "states": {"about": "All of these are r²SCAN+rVV10's, unless a key names another method. An atom's number is its place in the cell, and a bonded neighbour is any atom within about 1.3 times the sum of the covalent radii. Atoms' moments are Hirshfeld's. A slab's gap and edges are those of the whole thin slab at its k-points, surface states and underside included, so they aren't the material's own. Those points omit Γ, so they can overstate even the slab's gap, and serve only to compare states. Where a molecule has no bound empty level, its LUMO is a state of its box. The dipole is the whole cell's, and is positive where its positive end is on top. Numbers differ from state to state. Positions are those of the reacting atom, its ligands and their bonded neighbours, or of the atoms around a vacancy, with the vacuum along +z.", "each": [{"state": "the starting surface", "formula": "Mn₅₆O₅₆", "bonded_neighbours_Å": {"Mn49": "O70 2.17, O92 2.19, O91 2.19, O96 2.21, O93 2.21"}, "bonds_that_tie_it_to_the_surface_Å": {"Mn49": [2.17, 2.19, 2.19, 2.21, 2.21]}, "bader_charges_e": {"Mn49": 1.43}, "moments_muB": {"cell": 0.0, "Mn49": 4.49, "sizes on the other Mn": "4.37 to 4.49"}, "gap_eV": {"r²SCAN+rVV10": 1.72, "HSE06-D3(BJ)": 2.97}, "band_edges_from_the_vacuum_eV": {"r²SCAN+rVV10": {"highest_filled": -3.93, "lowest_empty": -2.21}, "HSE06-D3(BJ)": {"highest_filled": -4.72, "lowest_empty": -1.75}}, "dipole_e_Å": 0.01, "positions_Å": "Mn49 -0.58 6.64 12.54; O70 -0.63 6.71 10.37; O91 1.57 6.23 12.56; O92 -1.07 4.51 12.56; O93 -2.75 7.09 12.56; O96 -0.12 8.81 12.56"}, {"state": "AlCl₃", "formula": "AlCl₃", "bonded_neighbours_Å": {"Al1": "Cl3 2.07, Cl2 2.07, Cl4 2.07"}, "bader_charges_e": {"Al1": 2.44, "Cl4": -0.81}}, {"state": "the surface with 1 Al in place of its Mn atom, and 1 Cl adsorbed", "formula": "AlMn₅₅O₅₆Cl", "other_starts_relaxed_by_dft_lie_higher_by_eV": [0.0, 0.01, 0.07, 0.11], "bonded_neighbours_Å": {"Al112": "O91 1.86, O69 1.87, O90 1.92, O95 1.92, O92 1.93"}, "bonds_that_tie_it_to_the_surface_Å": {"Al112": [1.86, 1.87, 1.92, 1.92, 1.93]}, "ligands'_bonds_to_metal_atoms_Å": ["Cl: Cl113–Mn45 2.61, Cl113–Mn47 2.42"], "bader_charges_e": {"Al112": 2.56, "Cl113": -0.74}, "moments_muB": {"cell": -5.0, "Al112": -0.02, "sizes on the other Mn": "4.35 to 4.52"}, "gap_eV": {"r²SCAN+rVV10": 1.54, "HSE06-D3(BJ)": 2.78}, "band_edges_from_the_vacuum_eV": {"r²SCAN+rVV10": {"highest_filled": -4.38, "lowest_empty": -2.84}, "HSE06-D3(BJ)": {"highest_filled": -5.24, "lowest_empty": -2.47}}, "dipole_e_Å": -0.48, "positions_Å": "Mn45 -3.05 4.83 12.76; Mn47 -1.56 2.19 12.79; O69 -0.61 6.77 10.39; O90 -0.20 8.58 12.50; O91 -0.93 4.90 12.38; O92 -2.47 7.07 12.51; O95 1.29 6.34 12.47; Al112 -0.59 6.72 12.26; Cl113 -2.10 3.46 14.77"}, {"state": "MnCl₂", "formula": "MnCl₂", "bonded_neighbours_Å": {"Mn1": "Cl2 2.16, Cl3 2.16"}, "bader_charges_e": {"Mn1": 1.31, "Cl2": -0.66, "Cl3": -0.66}, "moments_muB": {"molecule": 5.0, "Mn1": 4.75, "Cl2": 0.13, "Cl3": 0.13}, "homo_lumo_gap_eV": {"r²SCAN+rVV10": 3.68, "HSE06-D3(BJ)": 4.8}, "positions_Å": "Mn1 8.01 8.00 8.00; Cl2 8.11 9.69 9.35; Cl3 7.89 6.31 6.65"}]}, "run_times": ["r²SCAN+rVV10 relaxation in our DFT code, with the learned potential PET-MAD choosing the steps, 6 runs (112 to 113 atoms): 823 to 4,306 s each on 16 vCPUs (AMD EPYC, Intel Xeon).", "r²SCAN+rVV10 single point in our DFT code, with a search for lower electronic states, 6 runs (112 to 113 atoms): 532 to 1,348 s each on 16 vCPUs (AMD EPYC, AMD EPYC 9755, Intel Xeon).", "search for low forms with the learned potential PET-MAD and D3(BJ), 4 runs (113 atoms): 1,185 to 2,739 s each on 16 vCPUs (AMD EPYC, Intel Xeon).", "search for low forms with the learned potential PET-MAD and D3(BJ) (112 atoms): 2,077 s on 32 vCPUs (AMD EPYC).", "rev-vdW-DF2 single point in our DFT code, with a search for lower electronic states, 2 runs (112 to 113 atoms): 159 to 857 s each on 16 vCPUs (AMD EPYC, AMD EPYC 9755).", "RPBE single point in our DFT code, with a search for lower electronic states, 2 runs (112 to 113 atoms): 167 to 510 s each on 16 vCPUs (AMD EPYC, Intel Xeon 6975P-C).", "HSE06-D3(BJ) single point in our DFT code, with a search for lower electronic states (112 atoms): 60 s on one H200.", "ωB97M-V single point in our DFT code, with a search for lower electronic states, 2 runs (112 to 113 atoms): 181 to 194 s each on one H100.", "search for a molecule's low forms with the learned potential OrbMol-v2, 2 runs (3 to 4 atoms): 10 to 31 s each on 8 vCPUs (AMD EPYC).", "r²SCAN+rVV10 relaxation of a molecule in our DFT code, with the learned potential OrbMol-v2 choosing the steps, 2 runs (3 to 4 atoms): 15 to 59 s each on 16 vCPUs (AMD EPYC).", "r²SCAN+rVV10 single point of a molecule in our DFT code, with a search for lower electronic states, 2 runs (3 to 4 atoms): 30 to 61 s each on 8 vCPUs (AMD EPYC).", "rev-vdW-DF2 single point of a molecule in our DFT code, with a search for lower electronic states, 2 runs (3 to 4 atoms): 22 to 35 s each on 8 vCPUs (AMD EPYC).", "RPBE single point of a molecule in our DFT code, with a search for lower electronic states, 2 runs (3 to 4 atoms): 10 to 20 s each on 8 vCPUs (AMD EPYC).", "HSE06-D3(BJ) single point of a molecule in our DFT code, with a search for lower electronic states (4 atoms): 23 s on 8 vCPUs (AMD EPYC).", "ωB97M-V single point of a molecule in our DFT code, with a search for lower electronic states (4 atoms): 54 s on 8 vCPUs (AMD EPYC).", "anneals by molecular dynamics, and relaxations with a learned potential, and not DFT (113 atoms): 118 s on one shared H100.", "HSE06-D3(BJ) single point in our DFT code, with a search for lower electronic states (113 atoms): 59 s on one H100.", "HSE06-D3(BJ) single point of a molecule in our DFT code, with a search for lower electronic states (3 atoms): 15 s on one H200.", "ωB97M-V single point of a molecule in our DFT code, with a search for lower electronic states (3 atoms): 23 s on one H200."]}